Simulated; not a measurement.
{"material": "AlN with Ca on 12.5% of the cation sites and Ge on 12.5% of the cation sites, stress-free", "wanted": "its permittivity, stiffness and piezoelectric constants", "series": ["AlN with 6 Ca on cation sites and 6 X on cation sites, in a cell of 48 formula units, stress-free: the element X changes", "AlN with 6 X on cation sites and 6 Ge on cation sites, in a cell of 48 formula units, stress-free: the element X changes", "AlN with n Ca on cation sites and n Ge on cation sites, in a cell of 48 formula units, stress-free: the number n changes"], "method": "Plane-wave PAW DFT in our DFT code, at 0 K, in a neutral periodic cell of 48 formula units, Al36Ca6Ge6N48, with a smooth cutoff centred at 570 eV (510 in HSE06). Structures were searched with the learned potential PET-MAD, and relaxed on the forces of r²SCAN+rVV10. The cations are in one fixed quasi-random arrangement. The cell's a and c are relaxed, and it keeps its hexagonal shape. Values in r²SCAN, PBEsol, LDA and HSE06 are each relaxed again in that functional, on its own lattice. Gaps are between the last filled and the first empty level on four k-points that include Γ, after a search for lower electronic states. Optical permittivities and Born charges are by perturbation theory, on k-points that our DFT code refines. The ions' harmonic response, the stiffness and the Berry phases are by finite differences on the k-point (¼, ¼, ¼), and in HSE06 on those four points.", "definitions": "Permittivities are relative and at fixed strain, stiffnesses are at fixed field, and piezoelectric constants are the proper ones. All are those of one domain, with no part from moving walls, hopping defects or a change of phase. Axis 3 is c, from a cation to the anion that it bonds along c, and the tensors are averaged about it. d33f = e33/C33 and e31f = e31 − e33·C13/C33 are a clamped film's, kt² = e33²/(e33² + ε₀·ε33·C33), and the sound speed is the longitudinal one at open circuit. The effective polar frequency is that at which one vibration with all the Born charges' strength would give the ions' part of the permittivity. The shifts are means along axis 3, for a field or a strain along it, and linearity is tested only there. Coordinations are Hoppe's effective ones.", "known_errors": ["Mean errors of r²SCAN+rVV10 against measurements at room temperature, with marks that were set beforehand: undoped wurtzites' stiffness, 5% on 15 values (mark 10%); undoped wurtzites' piezoelectric constants, 17% on 6 values (mark 20%); undoped wurtzites' static permittivity, 8% on 5 values (mark 15%); AlScN's stiffness, 5% on 14 values (mark 10%) and 8% on 6 changes with doping (mark 50%); AlScN's piezoelectric constants e, 10% on 11 values (mark 20%) and 22% on 2 changes with doping (mark 50%); AlScN's piezoelectric constants d, 13% on 7 values (mark 30%); d33 in wurtzite alloys other than AlScN, 57% on 4 values (mark 30%), which misses; their gain in d33, 37% on 6 changes with doping (mark 50%); AlN alloys' coupling, 36% on 7 values (mark 30%) and 65% on 2 changes with doping (mark 50%), which misses; AlN alloys' sound speed, 6% on 5 values (mark 7%) and 20% on 3 changes with doping (mark 50%); AlN alloys' static permittivity, 19% on 8 values (mark 20%); wurtzites' optical permittivity, 12% on 11 values (mark 10%) and 37% on 5 changes with doping (mark 50%), which misses.", "For AlN and its alloys alone, the sizes were off by these amounts: static permittivity −35 to +15% (9 values); constants e −13 to +24% (14 values); constants d −22 to +28% (9 values); coupling −4 to +94% (7 values); stiffness −16 to +14% (19 values); optical permittivity −6 to −3% (3 values).", "Most alloys' measured values are films' or resonators', and laboratories differ by up to about half, so that error may not all be the method's. Strained films, GaN's piezoelectric constants and hosts other than AlN, GaN and ZnO weren't checked against measurements.", "Against denser k-meshes, in three alloys, the semilocal permittivities, stiffnesses and e33 moved by 0.2% at most, and the shears' e by under 2%.", "In 8 polar cells VASP, along our DFT code's patterns of shifts, differed on average by 12.6% in the ions' part of ε33, 1.2% in e33 and 0.3% in C33.", "In 12 nitride alloys, the standard deviation between two or three quasi-random arrangements was 0 to 8% in e33, 1 to 12% in d33f and 0 to 5% in ε33."], "phases": {"wurtzite": {"static_permittivity_33": {"r²SCAN+rVV10": 9.88, "r²SCAN": 9.91, "PBEsol": 10.62, "LDA": 10.35, "HSE06": 9.78}, "static_permittivity_11": {"r²SCAN+rVV10": 8.85, "r²SCAN": 8.88, "PBEsol": 9.44, "LDA": 9.21, "HSE06": 8.72}, "optical_permittivity_33": {"r²SCAN+rVV10": 4.71, "r²SCAN": 4.69, "PBEsol": 5.16, "LDA": 5.05, "HSE06": 4.54}, "optical_permittivity_11": {"r²SCAN+rVV10": 4.58, "r²SCAN": 4.56, "PBEsol": 4.99, "LDA": 4.9, "HSE06": 4.42}, "e33_C_per_m2": {"r²SCAN+rVV10": 1.34, "r²SCAN": 1.29, "PBEsol": 1.41, "LDA": 1.49, "HSE06": 1.33}, "e31_C_per_m2": {"r²SCAN+rVV10": -0.53, "r²SCAN": -0.51, "PBEsol": -0.56, "LDA": -0.59, "HSE06": -0.53}, "e15_C_per_m2": {"r²SCAN+rVV10": -0.36, "r²SCAN": -0.34, "PBEsol": -0.38, "LDA": -0.41, "HSE06": -0.35}, "d33_pm_per_V": {"r²SCAN+rVV10": 6.0, "r²SCAN": 5.7, "PBEsol": 7.0, "LDA": 7.1, "HSE06": 6.0}, "d31_pm_per_V": {"r²SCAN+rVV10": -2.5, "r²SCAN": -2.4, "PBEsol": -3.0, "LDA": -3.0, "HSE06": -2.5}, "d15_pm_per_V": {"r²SCAN+rVV10": -3.8, "r²SCAN": -3.6, "PBEsol": -4.4, "LDA": -4.5, "HSE06": -3.7}, "d33f_pm_per_V": {"r²SCAN+rVV10": 4.3, "r²SCAN": 4.13, "PBEsol": 4.89, "LDA": 4.92, "HSE06": 4.28}, "e31f_C_per_m2": {"r²SCAN+rVV10": -0.98, "r²SCAN": -0.93, "PBEsol": -1.06, "LDA": -1.13, "HSE06": -0.98}, "thickness_coupling_kt2_percent": {"r²SCAN+rVV10": 6.2, "r²SCAN": 5.7, "PBEsol": 6.8, "LDA": 7.4, "HSE06": 6.2}, "C33_GPa": {"r²SCAN+rVV10": 313, "r²SCAN": 312, "PBEsol": 289, "LDA": 303, "HSE06": 312}, "C11_GPa": {"r²SCAN+rVV10": 324, "r²SCAN": 322, "PBEsol": 303, "LDA": 318, "HSE06": 326}, "C12_GPa": {"r²SCAN+rVV10": 133, "r²SCAN": 130, "PBEsol": 128, "LDA": 136, "HSE06": 132}, "C13_GPa": {"r²SCAN+rVV10": 105, "r²SCAN": 102, "PBEsol": 103, "LDA": 110, "HSE06": 105}, "C44_GPa": {"r²SCAN+rVV10": 95, "r²SCAN": 96, "PBEsol": 87, "LDA": 91, "HSE06": 97}, "sound_speed_along_c_km_per_s": {"r²SCAN+rVV10": 9.65, "r²SCAN": 9.63, "PBEsol": 9.34, "LDA": 9.47, "HSE06": 9.63}, "gap_eV": {"r²SCAN+rVV10": 2.21, "r²SCAN": 2.2, "PBEsol": 1.73, "LDA": 1.91, "HSE06": 3.09}, "lattice_constants_A": {"r²SCAN+rVV10": [3.189, 5.091], "r²SCAN": [3.194, 5.099], "PBEsol": [3.197, 5.097], "LDA": [3.17, 5.054], "HSE06": [3.191, 5.088]}, "what_explains_them_in_r²SCAN+rVV10": {"c_over_a": 1.596, "mean_u": 0.3826, "least_and_most_buckling_of_a_column_A": [0.21, 0.73], "volume_per_cation_site_A3": 22.42, "density_g_per_cm3": 3.579, "by_element": {"Al": {"coordination": 3.9, "bond_A": 1.896, "bader_charge_e": 2.49, "born_charge_11_33_e": [2.58, 2.69], "shift_against_N_pm_per_MV_per_cm": 0.23, "shift_against_N_pm_per_percent_of_strain": 0.8}, "Ge": {"coordination": 3.9, "bond_A": 1.884, "bader_charge_e": 2.04, "born_charge_11_33_e": [3.05, 3.14], "shift_against_N_pm_per_MV_per_cm": 0.21, "shift_against_N_pm_per_percent_of_strain": 0.82}, "Ca": {"coordination": 4.0, "bond_A": 2.242, "bader_charge_e": 1.42, "born_charge_11_33_e": [2.14, 2.17], "shift_against_N_pm_per_MV_per_cm": 0.29, "shift_against_N_pm_per_percent_of_strain": 2.13}, "N": {"coordination": 3.6, "bond_A": 1.901, "bader_charge_e": -2.3, "born_charge_11_33_e": [-2.58, -2.68]}}, "largest_shear_stress_that_the_held_shape_leaves_GPa": 0.6, "effective_polar_frequency_11_33_per_cm": [598, 564], "ions'_part_of_the_permittivity_33": {"linear": 5.18, "between fields of ±1 MV/cm": 5.17}, "with_the_ions_clamped": {"e33_C_per_m2": -0.46, "C33_GPa": 427}, "ions'_part_of_e33_C_per_m2": {"linear": 1.8, "between strains of ±0.5%": 1.8}}}}, "changes": {"from": "AlN, stress-free", "the wurtzite phase's static permittivity along c": {"r²SCAN+rVV10": 0.73, "r²SCAN": 0.74, "PBEsol": 0.83, "LDA": 0.82, "HSE06": 0.63, "methods_agree_on_the_sign": "yes"}, "the wurtzite phase's e33, in C/m²": {"r²SCAN+rVV10": -0.17, "r²SCAN": -0.17, "PBEsol": -0.18, "LDA": -0.15, "HSE06": -0.2, "methods_agree_on_the_sign": "yes"}, "the wurtzite phase's d33 with its plane clamped, in pm/V": {"r²SCAN+rVV10": 0.38, "r²SCAN": 0.32, "PBEsol": 0.41, "LDA": 0.49, "HSE06": 0.26, "methods_agree_on_the_sign": "yes"}, "the wurtzite phase's thickness coupling kt², in %": {"r²SCAN+rVV10": -0.6, "r²SCAN": -0.7, "PBEsol": -0.8, "LDA": -0.5, "HSE06": -0.9, "methods_agree_on_the_sign": "yes"}, "the wurtzite phase's C33, in GPa": {"r²SCAN+rVV10": -71, "r²SCAN": -72, "PBEsol": -65, "LDA": -68, "HSE06": -69, "methods_agree_on_the_sign": "yes"}}, "r²SCAN+rVV10_structure_of_the_wurtzite_phase": {"cell_A": [[9.568, 0.0, 0.0], [0.0, 11.048, 0.0], [0.0, 0.0, 10.181]], "fractional_positions": {"Al": "0.9973 0.9939 0.9981; 0.1642 0.2558 0.0024; 0.0005 0.1645 0.2488; 0.1607 0.4134 0.2529; 0.9970 0.9989 0.5008; 0.1581 0.2570 0.4983; 0.9949 0.1687 0.7469; 0.1554 0.4173 0.7453; 0.9998 0.4976 0.9969; 0.9947 0.6645 0.2548; 0.1619 0.9208 0.2548; 0.9962 0.5027 0.5064; 0.1485 0.7511 0.5002; 0.9934 0.6667 0.7474; 0.1559 0.9087 0.7485; 0.3296 0.1710 0.2538; 0.5000 0.4184 0.2474; 0.5032 0.2536 0.4923; 0.3245 0.4976 0.0126; 0.5057 0.7363 0.0010; 0.5072 0.9219 0.2591; 0.5152 0.7497 0.4985; 0.5111 0.9027 0.7474; 0.8356 0.2560 0.9935; 0.6691 0.1635 0.2555; 0.6718 0.9986 0.5034; 0.8338 0.2450 0.5028; 0.6683 0.1708 0.7401; 0.8368 0.4167 0.7473; 0.6764 0.5001 0.0034; 0.8336 0.7493 0.9940; 0.8327 0.9215 0.2570; 0.6715 0.5008 0.5030; 0.8359 0.7530 0.5049; 0.6795 0.6666 0.7470; 0.8403 0.9152 0.7482", "Ge": "0.1610 0.7442 0.0024; 0.5017 0.2632 0.0103; 0.3315 0.6644 0.2521; 0.3269 0.4963 0.4993; 0.8383 0.4129 0.2541; 0.6741 0.6671 0.2544", "Ca": "0.3383 0.9951 0.9881; 0.3333 0.9992 0.4938; 0.3286 0.1628 0.7385; 0.5033 0.4151 0.7575; 0.3338 0.6849 0.7498; 0.6691 0.0050 0.9851", "N": "0.9974 0.0003 0.1875; 0.1602 0.2532 0.1910; 0.9974 0.1659 0.4354; 0.1574 0.4245 0.4356; 0.0007 0.0056 0.6888; 0.1348 0.2636 0.6791; 0.0000 0.1649 0.9408; 0.1637 0.4202 0.9415; 0.9962 0.4990 0.1900; 0.1637 0.7462 0.1941; 0.9912 0.6607 0.4373; 0.1369 0.9028 0.4309; 0.9954 0.5035 0.6920; 0.1332 0.7557 0.6782; 0.0000 0.6598 0.9443; 0.1443 0.8960 0.9392; 0.3342 0.9996 0.2232; 0.5060 0.2520 0.1988; 0.3283 0.2009 0.4341; 0.5018 0.4277 0.4360; 0.3330 0.9612 0.7167; 0.5209 0.2403 0.6652; 0.3384 0.1990 0.9595; 0.5005 0.4307 0.9865; 0.3259 0.4996 0.2029; 0.5037 0.7410 0.1951; 0.3312 0.6671 0.4393; 0.5288 0.9024 0.4361; 0.3088 0.4933 0.6732; 0.5357 0.7487 0.6734; 0.3269 0.6605 0.9756; 0.5107 0.8787 0.9263; 0.6702 0.0020 0.2073; 0.8333 0.2538 0.1875; 0.6714 0.1672 0.4379; 0.8351 0.4129 0.4380; 0.6749 0.0014 0.6965; 0.8338 0.2521 0.6893; 0.6617 0.2049 0.9289; 0.8378 0.4193 0.9405; 0.6769 0.5014 0.1965; 0.8321 0.7501 0.1897; 0.6759 0.6620 0.4345; 0.8348 0.9156 0.4444; 0.6937 0.5102 0.6809; 0.8365 0.7518 0.6903; 0.6738 0.6573 0.9423; 0.8546 0.9021 0.9307"}}, "run_times": ["one phase's search with PET-MAD, and its r²SCAN+rVV10 relaxations in our DFT code, 2 runs (96 atoms): 122 to 144 s each on 8 vCPUs (AMD EPYC).", "r²SCAN+rVV10 relaxations and responses to fields and strains, for 1 phase, in our DFT code (96 atoms): 1,729 s on 16 vCPUs (Intel Xeon Platinum 8124M).", "the phases relaxed again in r²SCAN, in our DFT code, with steps from PET-MAD (96 atoms): 47 s on 8 vCPUs (Intel Xeon).", "r²SCAN relaxations and responses to fields and strains, for 1 phase, in our DFT code (96 atoms): 1,023 s on 16 vCPUs (AMD EPYC 9755).", "the phases relaxed again in PBEsol, in our DFT code, with steps from PET-MAD (96 atoms): 28 s on 8 vCPUs (AMD EPYC).", "PBEsol relaxations and responses to fields and strains, for 1 phase, in our DFT code (96 atoms): 921 s on 16 vCPUs (AMD EPYC 9755).", "the phases relaxed again in LDA, in our DFT code, with steps from PET-MAD (96 atoms): 37 s on 8 vCPUs (AMD EPYC).", "LDA relaxations and responses to fields and strains, for 1 phase, in our DFT code (96 atoms): 643 s on 16 vCPUs (Intel Xeon 6975P-C).", "HSE06 relaxations and responses to fields and strains, for 1 phase, in our DFT code (96 atoms): 152 s on one H100."]}